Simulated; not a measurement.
{"formula": "AgPd2F5", "space_group": "C2/m", "property": "electronic permittivity and Born charges", "method": {"name": "HSE06 perturbation theory, with the ions held, on the structure from r²SCAN, in its magnetic order", "program": "dft", "known_error": "In our tests of HSE06 on 15 magnetic insulators, beside four in which it gave no value or didn't finish, the electronic permittivity was typically 6% from the measured one, and no crystal's mean error was much over 10%, except in two compounds of Eu, whose values were 20 and 51% too high, but no tested crystal had a moment on a 4d or 5d metal."}, "notes": ["The indices and the reflectance, at normal incidence, hold well below the gap and above the vibrations, and the polarisability is by Clausius and Mossotti's relation. A single permittivity is a mean over directions, and the single index and the reflectance follow from the mean electronic permittivity. The principal indices are listed lowest first, and the birefringence is their spread.", "Tensors have x along a and y in the plane of a and b, and a Born tensor is that of the atom at its site's listed position, with a row for each direction of the field. An element's sites are numbered in the structure's order.", "The structure's stability wasn't tested in HSE06.", "The remaining notes are on the crystal's structure and ground state.", "r²SCAN can choose the wrong magnetic order, or give one to a crystal that really has none."], "caution": "Some of these results are doubtful; see the notes after them.", "structure": {"cell": {"a": 11.661, "b": 7.066, "c": 6.093, "beta": 114.2}, "sites": [["Ag", "4i", 0.4157, 0, 0.6427], ["Pd", "2a", 0, 0, 0], ["Pd", "2c", 0, 0, 0.5], ["Pd", "4e", 0.25, 0.25, 0], ["F", "4i", 0.3636, 0, 0.0794], ["F", "8j", 0.1232, 0.197, 0.174], ["F", "8j", 0.1259, 0.2049, 0.6239]], "relaxed_in": "r²SCAN", "starting_structure": "a calculated one, made by putting other elements into a structure from the Materials Project or the Crystallography Open Database and relaxing it with the learned potential PET-OMat"}, "values": {"electronic_permittivity": 3.23, "refractive_index": 1.8, "principal_refractive_indices": [1.756, 1.81, 1.825], "birefringence": 0.07, "reflectance_below_the_gap": 0.081, "electronic_polarisability_Å3_per_formula_unit": 11.7, "electronic_permittivity_tensor": [[3.22, 0, 0.12], [0, 3.28, 0], [0.12, 0, 3.2]], "born_charges_e": [{"site": "Ag", "mean": 1.42, "tensor": [[1.19, 0, -0.02], [0, 1.66, 0], [-0.02, 0, 1.4]]}, {"site": "Pd1", "mean": 1.82, "tensor": [[1.55, 0, 1.17], [0, 2.55, 0], [0.82, 0, 1.35]]}, {"site": "Pd2", "mean": 1.89, "tensor": [[1.94, 0, 0.52], [0, 2.71, 0], [0.85, 0, 1.02]]}, {"site": "Pd3", "mean": 2.43, "tensor": [[2.71, -0.3, 0.04], [-0.27, 2.12, -0.14], [0.12, -0.16, 2.46]]}, {"site": "F1", "mean": -1.21, "tensor": [[-1.1, 0, -0.23], [0, -1.71, 0], [-0.26, 0, -0.83]]}, {"site": "F2", "mean": -1.11, "tensor": [[-1.41, -0.48, 0.07], [-0.57, -1.15, -0.32], [0.08, -0.32, -0.77]]}, {"site": "F3", "mean": -1.13, "tensor": [[-0.86, -0.45, -0.39], [-0.49, -1.2, -0.36], [-0.42, -0.33, -1.34]]}]}, "ground_state": {"method": "r²SCAN", "program": "dft", "energy_above_hull_meV_per_atom": 56, "magnetic_order": "antiferromagnetic"}, "notes_on_the_results": {"notes": ["Where the gap without exact exchange is narrow or closed, as it is here, HSE06's electronic permittivity can be far off.", "The remaining notes are on the crystal's structure and ground state.", "The crystal's relaxation began in space group Imma with 16 atoms in the primitive cell, and didn't keep that symmetry.", "Without a U, the gap in r²SCAN of a compound with moments on an open d shell can be several times too narrow."]}, "run_times": {"this_property": ["HSE06 single point (32 atoms, 18 k-points, spin-polarised): 2.0 min on 16 vCPUs (Intel Xeon).", "HSE06 DFPT permittivity and Born charges with their ground state (32 atoms, 18 k-points, further k-points of its own for the field's response, spin-polarised): 36 min on 32 vCPUs (Intel Xeon).", "Together these used 20 vCPU-hours."]}}